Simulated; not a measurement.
{"formula": "SrCaLaBiO6", "space_group": "Pc", "property": "Seebeck coefficient against doping and temperature", "of": {"carriers": "holes"}, "method": {"name": "Boltzmann equation at a constant relaxation time, on r²SCAN's bands with spin–orbit coupling", "program": "The DFT code and BoltzTraP2 26.3.1", "known_error": "In our only tests with gaps over 1 eV in r²SCAN, on three oxides and TiCoSb, whose gaps reach 2.2 eV, it fell short of all 14 measured coefficients, typically by a third. Our checks add no k-points between the lines that a note describes, so a value can occasionally be off by several times what they show, above all where many bands cross near an edge, as in a supercell."}, "notes": ["Each mass is that of one parabolic band with as many holes and the same conductivity or Seebeck coefficient.", "The values without an axis are for grains of all orientations side by side. In so low a symmetry the axes are the conductivity's principal ones, which are found anew at each doping and temperature.", "While one sign of carrier conducts, the coefficient depends on how the relaxation time changes with energy, and not on its length. The second set of values has scattering in proportion to the density of states, which in doped crystals missed measurements by more, nearly always falling short, and sometimes had the wrong sign.", "Doping only moves the Fermi level in the static crystal's bands, which is crude at 10²¹ per cm³. Phonon drag and polarons are left out, and whether the crystal can be so doped or so heated isn't calculated.", "The remaining notes are on the crystal's structure and ground state.", "The gap in r²SCAN is typically 20 to 30% too narrow, by our tests."], "caution": "Some of these results are doubtful; see the notes after them.", "values": {"net_doping_per_cm3": [1e+18, 1e+19, 1e+20, 1e+21], "seebeck_coefficient_microvolt_per_K": {"300 K": [751, 552, 356, 172], "600 K": [824, 625, 427, 230], "900 K": [859, 661, 462, 264]}, "seebeck_coefficient_with_scattering_by_density_of_states_microvolt_per_K": {"300 K": [669, 471, 276, 106], "600 K": [777, 578, 381, 191], "900 K": [827, 629, 431, 236]}, "seebeck_coefficient_by_axis_microvolt_per_K": {"best conducting": {"300 K": [751, 553, 356, 171], "600 K": [820, 622, 424, 226], "900 K": [852, 653, 455, 256]}, "second": {"300 K": [745, 547, 351, 174], "600 K": [826, 628, 430, 234], "900 K": [865, 666, 468, 271]}, "third": {"300 K": [756, 558, 361, 170], "600 K": [826, 628, 430, 233], "900 K": [864, 666, 467, 269]}}, "conductivity_over_relaxation_time_1e18_per_ohm_m_s": {"300 K": [0.0049, 0.049, 0.48, 4.2], "600 K": [0.0031, 0.031, 0.31, 2.8], "900 K": [0.0022, 0.022, 0.22, 2.1]}, "conductivity_over_relaxation_time_by_axis_1e18_per_ohm_m_s": {"best conducting": {"300 K": [0.0065, 0.065, 0.64, 5.6], "600 K": [0.004, 0.04, 0.4, 3.7], "900 K": [0.0029, 0.029, 0.28, 2.7]}, "second": {"300 K": [0.0044, 0.044, 0.43, 3.7], "600 K": [0.0027, 0.027, 0.27, 2.5], "900 K": [0.002, 0.02, 0.2, 1.9]}, "third": {"300 K": [0.0039, 0.039, 0.38, 3.4], "600 K": [0.0025, 0.025, 0.25, 2.3], "900 K": [0.0018, 0.018, 0.18, 1.7]}}, "fermi_level_below_the_valence_band_top_eV": {"300 K": [-0.16, -0.1, -0.04, 0.03], "600 K": [-0.39, -0.27, -0.15, -0.03], "900 K": [-0.64, -0.46, -0.28, -0.1]}, "conductivity_mass_in_electron_masses": {"300 K": [5.7, 5.7, 5.8, 6.7], "600 K": [9.2, 9.2, 9.2, 9.9], "900 K": [13, 13, 13, 13]}, "seebeck_mass_in_electron_masses": {"300 K": [7.3, 7.3, 7.4, 7.5], "600 K": [6.4, 6.4, 6.4, 6.2], "900 K": [5.7, 5.6, 5.6, 5.5]}, "highest_power_factor_over_relaxation_time_1e10_W_per_m_K2_s": {"300 K": 12, "600 K": 15, "900 K": 15}, "doping_at_that_power_factor_per_cm3": {"300 K": 1e+21, "600 K": 1e+21, "900 K": 1e+21}, "seebeck_coefficient_at_that_power_factor_microvolt_per_K": {"300 K": 172, "600 K": 230, "900 K": 264}, "gap_of_these_bands_eV": 2.95}, "structure": {"cell": {"a": 5.848, "b": 6.068, "c": 10.244, "beta": 124.91}, "sites": [["Sr", "2a", 0, 0.2026, 0], ["Ca", "2a", 0.2636, 0.2455, 0.7499], ["La", "2a", 0.5267, 0.3075, 0.497], ["Bi", "2a", 0.7635, 0.2472, 0.2504], ["O", "2a", 0.1213, 0.2057, 0.4868], ["O", "2a", 0.4259, 0.301, 0.013], ["O", "2a", 0.5271, 0.0657, 0.3085], ["O", "2a", 0.632, 0.474, 0.8147], ["O", "2a", 0.8737, 0.0463, 0.6877], ["O", "2a", 0.9993, 0.4439, 0.201]], "relaxed_in": "r²SCAN", "starting_structure": "a calculated one from the Materials Project"}, "ground_state": {"method": "r²SCAN", "program": "dft", "energy_above_hull_meV_per_atom": 0, "magnetic_order": "none"}, "notes_on_the_results": {"notes": ["The holes are so heavy that they may hop rather than move in bands, which the calculation assumes.", "The bands have a gap of 2.95 eV, against a gap of 2.92 eV without spin–orbit coupling. r²SCAN puts empty f bands too low and filled ones too high, so these results would be unreliable if the narrow f bands of La lay near a band edge, which this calculation doesn't tell.", "Within 0.3 eV of their top, the valence bands have maxima at the zone-boundary point k = (0, 0.5, 0.5) (one valley, shared by 2 bands), at the zone-boundary point k = (0.5, 0, −1) (one valley, 0.03 eV lower), at the zone-boundary point k = (0.5, 0, −1) (one valley, 0.07 eV lower), at the zone-boundary point k = (0.5, 0, −1) (one valley, 0.10 eV lower) and further off at other points. Here k is in the reciprocal axes of the conventional cell. Valleys with a barrier of under 15 meV between them count as one. Where two bands cross, the interpolation can make the crossing look like a valley.", "The sums count the calculated bands' states within 1.2 eV of the band edges, with BoltzTraP2's limit on the Fermi function's argument (fd._FD_XMAX) set to 60. For the second set, our script finds the mean squared velocity at each energy in bins of 0.005 meV, on up to eight randomly shifted k-meshes.", "BoltzTraP2 interpolated the bands from 805 k-points that symmetry leaves distinct, and misses further points near the edges by about 1 meV. The crystal's lattice planes lie up to 8.4 Å apart, so each k-point near a band edge was put on a line of 16 across the zone, at right angles to those planes. As a check, the sums were repeated with lines of half as many, and with a Fourier series that is smoother from one line to the next, each time with other random shifts. That changes the given tables of Seebeck coefficients and conductivities by 2% or less, with a coefficient's size taken as at least 86 μV/K and at most 500.", "The highest power factor is sought among the dopings of 10¹⁷ to 10²¹ per cm³ that give the coefficient the carriers' own sign, and leave the Fermi level within 0.5 eV of the gap. At 300, 600 and 900 K it is still rising at one of those limits."]}, "run_times": {"this_property": ["r²SCAN+SOC single point with band energies, 2 runs (20 atoms, 36 k-points): 69 s (bands at 45 k-points) and 2.1 min (bands at 113 k-points) on 16 vCPUs (Intel Xeon).", "r²SCAN+SOC single point with band energies, 3 runs (20 atoms, 36 k-points, bands at 231 k-points): 6.5 to 7.2 min each on 16 vCPUs (Intel Xeon), summing to 20 min.", "BoltzTraP2, band interpolation and Boltzmann transport, 3 runs (20 atoms, 44 bands): from 30 s (409 irreducible k-points) to 42 s (805 irreducible k-points) on 4 vCPUs (AMD EPYC), summing to 1.7 min.", "BoltzTraP2, band interpolation and search for valleys (20 atoms, 44 bands, 118 irreducible k-points): 2 s on 4 vCPUs (AMD EPYC).", "Together these used 6.4 vCPU-hours."]}}